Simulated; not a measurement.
{"formula": "CaMgPd2", "space_group": "P4/mmm", "property": "orbital make-up of the electronic states", "method": {"name": "r²SCAN, with Löwdin's projections of the states", "program": "our DFT code", "known_error": "In our tests on 61 crystals, our DFT code and VASP agreed within 0.05 eV on a centre and 1 point on a share nine times in ten, but another choice of orbitals often changes a share by 10 to 60% of itself, and typically moves a centre by 0.1 eV, or by 0.3 for an early metal's d and 0.7 for a metal's p."}, "notes": ["Our DFT code projects the states on free atoms' orbitals, made orthogonal by Löwdin's method, and our own script averages over energy, so counts and shares are approximate.", "A shell's centre is the mean energy of the middle 80% of its filled states, over all its element's atoms, and its marks are the means around their 10% and 90% points. Its count includes its share of the bonds, so a formally empty shell has one too.", "Energies are from the Fermi level, and states are counted down to −12 eV. A shell may have gaps between its marks, so its centre is a mean and needn't be a level. Weight in a distant band can pull a mark far out, and the centre too.", "Densities of states are of both spins, and are converged to about 5%, except beside narrow peaks and in dips. Those at the Fermi level are averaged over about 0.1 eV, so beside a steep edge they take in its tail.", "The empty d shell of Ca is projected on for the shares, and not for the counts.", "The d shell of Ca is wide enough to take in part of the neighbours' states, so its weight at the Fermi level can be too high."], "caution": "Some of these results are doubtful; see the notes after them.", "values": {"filled_shells": {"Pd 4d": {"electrons_per_atom": 9.7, "centre_eV": -2.97, "lower_mark_eV": -3.8, "upper_mark_eV": -2.1}}, "states_at_the_fermi_level_per_eV_per_atom": 0.3, "mean_states_per_eV_per_atom_in_ranges_from_the_fermi_level": {"−1.5 to 0 eV": 0.3, "−0.3 to 0 eV": 0.35, "0 to 0.3 eV": 0.26, "0 to 1.5 eV": 0.36}, "shares_at_the_fermi_level_percent": {"Pd 4d": 22, "Ca 3d": 19, "the rest": 59}, "states_at_the_fermi_level_per_eV_per_atom_of_its_element": {"Ca 3d": 0.23, "Pd 4d": 0.13}}, "structure": {"cell": {"a": 4.699, "c": 3.346}, "sites": [["Ca", "1a", 0, 0, 0], ["Mg", "1c", 0.5, 0.5, 0], ["Pd", "2e", 0, 0.5, 0.5]], "relaxed_in": "r²SCAN", "starting_structure": "a calculated one from the Alexandria database"}, "ground_state": {"method": "r²SCAN", "program": "our DFT code", "energy_above_hull_meV_per_atom": 65, "magnetic_order": "none"}, "notes_on_the_results": {"notes": ["Within 1.5 eV of the Fermi level the density of states, per eV and atom and averaged over about 0.1 eV, is highest (0.49) at +0.65 eV. Within 1.5 eV of the Fermi level it is lowest (0.23) at +0.35 eV.", "The rest of the states lies in shells that aren't named, such as most elements' outer s, or in no orbital, as between the atoms. At the Fermi level it is so large that the named shells are a poor description. Most metals' empty p shells aren't projected on, so their neighbours' counts and shares take in part of that weight."]}, "run_times": {"this_property": ["Our DFT code, r²SCAN single point with density of states, 2 runs (4 atoms, 704 k-points, 3,920-point k-mesh for the density of states): 33 to 35 s each on 4 vCPUs (Intel Xeon).", "Of these, the runs added for the analysis of the shells (methods run: r²SCAN) used 2.3 vCPU-minutes.", "Of these, the runs added for the analysis of the Fermi level (methods run: r²SCAN) used 2.2 vCPU-minutes.", "A calculation may also rest on runs that weren't added for it."]}}